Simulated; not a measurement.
{"formula": "Cd2ZnSe3", "space_group": "Imm2", "property": "point defect", "of": {"defect": "Zn vacancy"}, "method": {"name": "HSE06 supercell at one k-point, with the atoms held where r²SCAN+rVV10 left them after a search in PBEsol, and corrected for its size", "program": "VASP 6.6.1, with our DFT code for the band gap and the permittivities, and pydefect 0.10.1 for the correction", "known_error": "This sort of defect wasn't checked systematically, but donors' levels deeper than 0.1 eV were 0.3 eV from measured ones on average, and anion vacancies' 0.5 eV; it binds localised holes less deeply than our study in r²SCAN, by up to 2 eV in the widest gaps."}, "notes": ["Charges from +4 to −2 were calculated, in a supercell of 48 atoms whose images lie 10.3 Å apart. There, at one mean-value k-point, away from Γ, VASP relaxed 41 defect structures with PBEsol, and then, with r²SCAN+rVV10, the best at each charge that the defect held. A relaxation stops, often at its first step in the second functional, once it is predicted to gain under 4 meV more in the first or 8 meV in the second, and that gain is counted. One that runs out of steps may have up to 50 meV left. The size correction (after Kumagai and Oba) uses a static permittivity of 9.7 to 9.9 by axis.", "At a charge of 0 or above, the vacancy's holes can bond the anions around it in many ways. So further starting structures brought those anions together, or moved one towards the empty site. The most promising new structures, if any, were also relaxed in r²SCAN+rVV10, and count where it finds them clearly lower. A still lower one isn't ruled out.", "Only the nearest neighbours are listed, so longer bonds may be left out.", "The remaining notes are on the crystal's structure and ground state.", "The gap in r²SCAN+rVV10 is typically 20 to 30% too narrow, by our tests."], "values": {"host_band_gap_eV": 1.71, "stable_charges": [2, 0, -2], "further_charges_may_be_stable": true, "transition_levels": [{"charges": "+2/0", "above_valence_band_eV": 0.4, "below_conduction_band_eV": 1.31}, {"charges": "0/-2", "above_valence_band_eV": 0.66, "below_conduction_band_eV": 1.05}]}, "structure": {"cell": {"a": 4.179, "b": 12.61, "c": 5.976}, "sites": [["Cd", "4d", 0, 0.3367, 0], ["Zn", "2a", 0, 0, 0.0014], ["Se", "2b", 0, 0.5, 0.7237], ["Se", "4d", 0, 0.1586, 0.7676]], "relaxed_in": "r²SCAN+rVV10", "starting_structure": "a calculated one from the Alexandria database"}, "ground_state": {"method": "r²SCAN+rVV10", "program": "our DFT code", "energy_above_hull_meV_per_atom": 8, "magnetic_order": "none"}, "notes_on_the_results": {"notes": ["VASP then ran HSE06 on five of the defect's structures and on the perfect cell, with the atoms held. Those are the states that were stable in r²SCAN or might become so, and the hybrid hasn't tested any other charge. The valence-band top is the perfect cell's highest level, moved by r²SCAN's step from its k-point to the true top, and the gap of 1.7 eV is HSE06's by our DFT code.", "A hybrid can put a charge's structures and spins in another order than r²SCAN+rVV10 does, and tends to favour bonds between anions. So any other one that r²SCAN+rVV10 had relaxed was to be repeated too, if by r²SCAN+rVV10's differences of energy it would come within 0.2 eV of being stable in HSE06, within 0.5 eV at a charge that HSE06 hadn't yet run, or within 0.8 eV where it has more such bonds than r²SCAN+rVV10's choice. That added three runs, at a charge of +2 and 0. For the charge of 0, another structure lies 0.07 eV below the first one that HSE06 ran, and takes its place. r²SCAN+rVV10 had put it about as low as its own choice. Three further states at a charge of +3 and +1 were left out, since r²SCAN+rVV10 holds their carriers only loosely. One of them may be stable all the same.", "As the Fermi level rises through the gap, the defect's charge goes from +2 to 0, then −2. (+2/0) lies 0.40 eV above the valence-band top and 1.31 eV below the conduction-band bottom. It takes more than one electron at once, and there the charge +1 lies at most 0.40 eV higher (which is what a free hole adds to the charge of 0), so the size of any negative U isn't known. (0/−2) lies 0.66 eV above the valence-band top and 1.05 eV below the conduction-band bottom. It takes more than one electron at once, but there the charge −1 lies 0.01 eV higher, so near that a negative U isn't shown.", "Counting from the valence-band top, the study from r²SCAN+rVV10's energies, in the same gap, has (+2/−1) unsettled at 0.19 eV; (−1/−2) at 0.87 eV. That study's energy at a charge of −1 isn't plain r²SCAN's, whose self-interaction tends to spread a carrier. The trapped hole's energy is taken from its orbital, as calculated in the same structure without that carrier.", "At a charge of −2, its 4 nearest Se (at first 2.44 to 2.48 Å away) move about 0.15 Å inwards. At a charge of 0, its 4 nearest Se (at first 2.44 to 2.48 Å away) move by 0.2 to 0.6 Å inwards, and two Se have formed a bond of 2.42 Å. At a charge of +2, one Se atom nearby moves 2.1 Å, into the empty site, and then has 2 Se at 2.39 Å.", "With self-interaction taken out, the study in r²SCAN traps a hole 0.87 eV from the valence-band top, at a charge of −1. Methods can differ by half an eV or more on such a carrier, even on one structure."]}, "run_times": {"this_property": ["Our DFT code, r²SCAN single point, 2 runs (6 atoms): 7 s (64 k-points) and 7 s (243 k-points) on 4 vCPUs.", "Our DFT code, r²SCAN single point with band energies (6 atoms, 64 k-points, bands at 78 k-points): 6 s on 16 vCPUs (AMD EPYC).", "Our DFT code, r²SCAN single point with band energies, 2 runs (6 atoms, bands at 4 k-points): 8 s (64 k-points) and 11 s (135 k-points) on 4 vCPUs.", "Our DFT code, HSE06 single point (6 atoms, 135 k-points): 52 s on 16 vCPUs (AMD EPYC).", "Our DFT code, r²SCAN DFPT Γ-point phonons, permittivity and Born charges with their ground state (6 atoms, 144 k-points, 576-point k-mesh for the density and further k-points of its own for the field's response): 87 s on 16 vCPUs (AMD EPYC).", "pydefect, finite-size charge corrections, 53 runs: 2 to 4 s each on 4 vCPUs, summing to 1.9 min.", "Its runs, timed or not, include those on the perfect crystal, and the semilocal search for the defect's structures."]}}